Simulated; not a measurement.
{"formula": "Ti6Al7", "space_group": "R-3m", "property": "plasma frequency and Fermi velocity", "method": {"name": "r²SCAN", "program": "The DFT code and BoltzTraP2 26.3.1", "known_error": "In our tests on 28 metals, its plasma frequencies missed the measured ones by 13% in the median and were mostly too high, most of all in the magnets Fe and FeSn, at 1.7 and 2.6 times the measured."}, "notes": ["BoltzTraP2 interpolated the bands from 484 irreducible k-points. The sums over the Fermi surface are at 300 K, without spin–orbit coupling. The plasma frequency is Drude's, unscreened. All electrons are taken to have one mean free path λ, which isn't calculated. Correlations that make electrons heavier are left out.", "These are the figures of the magnetic order that is given, and can change much with that order."], "caution": "The crystal's structure or ground state is in some doubt; see the notes after the results.", "values": {"plasma_frequency_eV": 1.55, "rms_fermi_velocity_1e5_m_per_s": 1.67, "resistivity_times_mean_free_path_1e-16_ohm_m2": 37.6, "lowest_plasma_frequency_eV": 1.06, "highest_plasma_frequency_eV": 1.75, "resistivity_times_mean_free_path_along_best_axis_1e-16_ohm_m2": 30.9, "resistivity_times_mean_free_path_along_worst_axis_1e-16_ohm_m2": 66.5}, "structure": {"cell": {"a": 5.135, "c": 27.422}, "sites": [["Ti", "6c", 0, 0, 0.166], ["Ti", "6c", 0, 0, 0.3517], ["Ti", "6c", 0, 0, 0.4569], ["Al", "3a", 0, 0, 0], ["Al", "18h", 0.1642, 0.8358, 0.7448]], "relaxed_in": "r²SCAN", "starting_structure": "a calculated one from the Open Quantum Materials Database"}, "ground_state": {"method": "r²SCAN", "program": "dft", "energy_above_hull_meV_per_atom": 42, "magnetic_order": "antiferromagnetic", "kind_of_order_is_decided_in_this_method": false}, "notes_on_the_results": {"notes": ["The plasma frequency is 1.75 eV in the ab plane and 1.06 along c, with a root mean square of 1.55. On their own k-mesh, these sums have 0.53 states per eV and atom at the Fermi level.", "The resistivity times λ is 30.9 × 10⁻¹⁶ Ω m² in the ab plane and 66.5 along c, with a harmonic mean of 37.6.", "The remaining notes are on the crystal's structure and ground state.", "The magnetic order is undecided, since the lowest states are too close to rank with confidence. DFT often gives a metal weak moments that the real one lacks, so this one's may not be real."]}, "run_times": {"this_property": ["r²SCAN single point with band energies, 7 runs (26 atoms, 256 k-points, spin-polarised): from 31 s (bands at 24 k-points) to 2.0 min (bands at 320 k-points) on 16 vCPUs (AMD EPYC), summing to 9.3 min.", "BoltzTraP2, band interpolation and Boltzmann transport, 4 runs (26 atoms, 26 bands): from 4 s (24 irreducible k-points) to 6 s (484 irreducible k-points) on 4 vCPUs (AMD EPYC), summing to 18 s.", "Together these used 2.5 vCPU-hours."]}}